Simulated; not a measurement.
{"formula": "AgMgVO4", "space_group": "Pnma", "property": "vacancy", "of": {"defect": "Ag vacancy", "charge": 0}, "method": {"name": "r²SCAN supercell, relaxed in a fixed cell", "program": "dft", "known_error": "In 25 pure metals the vacancy's energy was 0.3 eV from the measured one on average and up to 1.1 eV off, and five vacancies other than O's in compounds with a gap were 0.2 to 1.1 eV too low; no alloy or metallic compound was checked, and of magnetic compounds only two oxides, whose O vacancies were 0.3 and 0.9 eV too high."}, "notes": ["It is in a supercell of 112 atoms that repeats every 11.6 Å.", "In the compound the chemical potential of Ag is at most its element's, and wherever it is lower, the vacancy costs less by as much.", "Only the neutral defect was calculated, though in a crystal with a gap a charged one may cost less.", "The remaining notes are on the crystal's structure and ground state.", "r²SCAN puts Cu's and Ag's filled d levels too high, so such a compound's gap is typically 0.8 to 1.5 eV too narrow, and can close."], "caution": "Some of these results are doubtful; see the notes after them.", "values": {"formation_energy_with_its_atom_put_in_its_element_eV": 0.95, "the_same_with_no_atom_moved_eV": 1.26, "element_as": "fcc Ag (space group Fm-3m)", "change_of_net_moment_muB": null}, "structure": {"cell": {"a": 9.408, "b": 6.705, "c": 5.315}, "sites": [["Ag", "4c", 0.1507, 0.25, 0.4973], ["Mg", "4a", 0, 0, 0], ["V", "4c", 0.3218, 0.25, 0.023], ["O", "4c", 0.1348, 0.25, 0.0584], ["O", "4c", 0.3841, 0.25, 0.7141], ["O", "8d", 0.1144, 0.5516, 0.6833]], "relaxed_in": "r²SCAN", "starting_structure": "a calculated one from the Materials Project"}, "ground_state": {"method": "r²SCAN", "program": "dft", "energy_above_hull_meV_per_atom": 11, "magnetic_order": "none"}, "notes_on_the_results": {"notes": ["Relaxing moves the nearest atoms: 4 O by under 0.01 Å on average.", "It has no moment in this cell, where both spins share an odd number of electrons equally, though a lone vacancy would have at least one unpaired. The crystal's gap in r²SCAN is 2.64 eV, and the vacancy leaves 1.0 holes in the valence band or near it. Electrons or holes crowd the band of so small a cell, and an estimate of that, 0.04 eV, has been taken off the energy.", "Many real oxides, nitrides and halides trap a hole on one or two anions beside a cation's vacancy, and a functional without exact exchange tends to spread it. So such a vacancy's empty levels may lie much deeper in the gap, and nothing here shows that it is a shallow acceptor.", "A learned potential (PET-OMat) gave DFT its first guess, and found no other low minimum by pushing the atoms around this vacancy."]}, "run_times": {"this_property": ["The learned potential PET-OMat, relaxations of a supercell with a vacancy (111 atoms, 1 defect position): 3.3 min on 16 vCPUs (AMD EPYC).", "r²SCAN relaxation in a fixed cell, 2 runs (4 k-points, 5 steps): 32 s (112 atoms) and 35 s (111 atoms) on 16 vCPUs (AMD EPYC).", "r²SCAN single point, 4 runs (111 atoms): from 23 s (4 k-points) to 94 s (4 k-points, spin-polarised) on 16 vCPUs (AMD EPYC), summing to 4.1 min.", "r²SCAN single point, 2 runs (28 atoms): 10 s (16 k-points) and 19 s (64 k-points) on 4 vCPUs (AMD EPYC).", "Together these used 2.3 vCPU-hours.", "Its runs, timed or not, include those on the perfect crystal, but not any shared ones behind its element's energy."]}}